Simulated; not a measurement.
{"formula": "Ce9Ni26P12", "space_group": "P-6m2", "property": "magnetic ground state among collinear orders", "method": {"name": "r²SCAN", "program": "dft", "known_error": "On compounds of Ce, Yb and the actinides in our tests, it told rightly whether a magnet has a net moment or is an antiferromagnet in 29 of 41, and gave moments to 30 of 43 that have no magnetic order. Its competing phases and elements may have used any of our builds. Put on one zero, their energies agreed within 0.13 meV per atom in nine of ten, but about one magnetic run in fifty ended in another state."}, "notes": ["The moments are spins alone, and a site's is that within a sphere whose radius is about 0.4 of its atom's shortest bond.", "A label such as Ce1 counts that element's sites, in the structure's order.", "The polarisation is averaged over about 0.1 eV.", "Moments that are too large can reverse the polarisation's sign, as they do in iron.", "r²SCAN leaves the 4f electron of trivalent Ce at the Fermi level, which can make an insulator a metal. A partly filled 4f shell has several states in r²SCAN, and a calculation can end in one that is up to 0.1 eV per atom above the lowest.", "In our tests r²SCAN made most magnetic metals' net moments too large, a few by over half. A weak moment can be several times too large, and even a large one may not be real.", "The moment on Ce is the spin alone, without the orbital moment, which opposes the spin and is usually larger."], "caution": "Some of these results are doubtful; see the notes after them.", "structure": {"cell": {"a": 14.229, "c": 3.826}, "sites": [["Ce", "3j", 0.2415, 0.7585, 0], ["Ce", "3j", 0.5259, 0.4741, 0], ["Ce", "3k", 0.9092, 0.0908, 0.5], ["Ni", "1a", 0, 0, 0], ["Ni", "1d", "1/3", "2/3", 0.5], ["Ni", "3j", 0.7313, 0.2687, 0], ["Ni", "3k", 0.144, 0.856, 0.5], ["Ni", "3k", 0.432, 0.568, 0.5], ["Ni", "3k", 0.6107, 0.3893, 0.5], ["Ni", "6l", 0.0035, 0.285, 0], ["Ni", "6m", 0.4093, 0.121, 0.5], ["P", "3j", 0.0932, 0.9068, 0], ["P", "3j", 0.8186, 0.1814, 0], ["P", "6m", 0.0571, 0.3874, 0.5]], "relaxed_in": "r²SCAN", "starting_structure": "a measured one from the Crystallography Open Database"}, "values": {"magnetic_order": "ferrimagnetic", "kind_of_order_is_decided_in_this_method": false, "net_moment_μB_per_formula_unit": 1.58, "magnetisation_T": 0.027, "site_moments_μB": {"Ce1": 0.68, "Ce2": 0.33, "Ce3": -0.24, "Ni1": 0.06, "Ni2": -0.18, "Ni3": -0.22, "Ni5": -0.1, "Ni6": -0.34}, "spin_polarisation_at_fermi_level_percent": 22, "list_of_orders": [{"order": "the ground state's order (spins opposed in none of the Ni2–Ni6 pairs at 6.84 Å, none of the Ce1–Ce1 pairs at 3.83 Å, none at 3.92 Å and all of the Ce2–Ni6 pairs at 2.83 Å)", "energy_meV_per_magnetic_atom": -5.4}, {"order": "spins opposed in 1/3 of the Ni2–Ni6 pairs at 6.84 Å, none of the Ce1–Ce1 pairs at 3.83 Å, none at 3.92 Å and all of the Ce2–Ni6 pairs at 2.83 Å (0.3 to 0.7 μB on only 5/6 of the Ce)", "energy_meV_per_magnetic_atom": -2.7}, {"order": "parallel spins (0.7 μB on only half of the Ce)", "energy_meV_per_magnetic_atom": 0}]}, "ground_state": {"method": "r²SCAN", "program": "dft", "energy_above_hull_meV_per_atom": 40}, "notes_on_the_results": {"notes": ["By their coarse meshes of k-points, the list's energies can be several meV off.", "Its volume ends 6% smaller than in the measured structure from which it began, which is beyond the usual error.", "An atom of Ni has a shortest bond of 2.30 Å, against 2.43 in the starting structure. So it may have ended in a lower spin state than the real crystal's, and then the structure, moments and gap aren't the real one's.", "The magnetic order is undecided, since the lowest states are too close to rank with confidence. One of them has opposed spins and no net moment, and the values are for another.", "This is the lowest state found from 84 collinear starts. The list's distances and energies, per magnetic atom, are from rougher runs with fewer k-points, on the structure relaxed from parallel spins. With the full k-points, and relaxed only where that promised a gain, this state lies 6.0 meV per magnetic atom below parallel spins. Relaxing this order promised next to no gain, so its structure is the one to which the parallel start relaxed. The list leaves out further states, from +12.2 up. The atoms that count as magnetic here are 1/3 of the Ce."]}}